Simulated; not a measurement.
{"formula": "HfMnAl5", "space_group": "P4/mmm", "property": "Bader charges", "method": {"name": "r²SCAN, with Bader's analysis of the density", "program": "our DFT code", "known_error": "In our tests on over 100 crystals, our DFT code's and VASP's mean charges of an element differed by 0.01 e in the median, and by about 0.3 e at most, in perchlorates, where our DFT code's match a calculation with all the electrons."}, "notes": ["Sites are numbered by element in the order of the structure's list, and are given only where an element's atoms differ by 0.05 e or more.", "A Bader charge is not an oxidation state: in a salt it's usually smaller, and in an alloy it also counts how the atoms share the space.", "Our own script averages the atoms' charges, and gives any maximum of the density on a bond between two like atoms of a non-metal or metalloid to those atoms.", "Electrons between the atoms, as in an electride, count as an atom's unless the density has a maximum there.", "The values leave out spin–orbit coupling.", "The remaining notes are on the crystal's structure and ground state.", "r²SCAN can give a metal moments that are too large, or that the real one lacks, and can choose the wrong order."], "structure": {"cell": {"a": 4.18, "c": 6.639}, "sites": [["Hf", "1a", 0, 0, 0], ["Mn", "1b", 0, 0, 0.5], ["Al", "1c", 0.5, 0.5, 0], ["Al", "4i", 0, 0.5, 0.3017]], "relaxed_in": "r²SCAN", "starting_structure": "a calculated one from the Alexandria database"}, "values": {"mean_charges_e": {"Hf": 0.98, "Mn": -2.63, "Al": 0.33}, "charges_of_unlike_sites_e": {"Al1": -0.47, "Al2": 0.53}, "mean_basin_volumes_Å3": {"Hf": 16.4, "Mn": 25.1, "Al": 14.9}}, "ground_state": {"method": "r²SCAN", "program": "our DFT code", "energy_above_hull_meV_per_atom": 66, "magnetic_order": "antiferromagnetic"}, "run_times": {"this_property": ["Our DFT code, r²SCAN single point with Bader charges (14 atoms, 392 k-points, spin-polarised): 50 s on 16 vCPUs (Intel Xeon)."]}}